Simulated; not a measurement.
{"material": "amorphous SiO₂/largely crystalline HfO₂ with an oxide layer of Tb", "family": "dipole layers between amorphous silica and largely crystalline hafnia", "design": {"dopant": "Tb", "codopant": null, "share": 50}, "added_cations_1e14_per_cm2": {"Tb": 7.26}, "method": "Learned potentials made this structure. NEP89 quenched the two films, and PET-MAD relaxed them, and then, with every mass set to 25 u, melted the middle of the stack at 5000 K, held it at 3200 K for 4.5 ps, cooled it to 1400 K in 9 ps and then to 100 K, and relaxed it. r²SCAN in our DFT code at 500 eV (PAW, Γ point, dipole correction) then relaxed it for up to 12 steps, towards 0.12 eV/Å. Atoms tagged 0 stayed where the potentials put them, and those tagged 2 moved as one body. The undoped stacks' and crystalline oxides' values were calculated beforehand in our DFT code, with the same PAW files. A threshold shift is the vacuum step of a blank, which is the same stack with a layer of HfO₂, less this stack's. The learned potential is poor for open 4f shells, so it melted Y in place of Tb, and only the DFT relaxation tells the two apart. There Tb is trivalent, with its 4f electrons held in the core, so their levels are left out of the gap.", "check_against_measurements": "This method missed its check: for six elements, differences between mean shifts were 0.32 V off, where 0.25 was allowed and predicting no change gives 0.44. That supports a large change's direction, and not its size. The other quantities are unchecked. No measured shift was compared for Tb.", "limits": "There is no silicon channel, gate metal or fixed charge, and the layer was put at the interface by hand. The potentials have no explicit long-range electrostatics. PET-MAD's energies favour large dipoles more than r²SCAN's do, so it probably exaggerates differences between layers. The slab's free faces can set its gap. The melt's height is fixed by an assumed volume for each oxide, which the added thickness mostly repeats.", "note": "This is one small glass. Its step scatters from glass to glass by 0.6 to 1.2 V, depending on the layer, so only the mean of many is a prediction. A state's shares are as our DFT code divides it among the atoms, and another division would give other shares.", "caution": "Some of these results are doubtful; see the notes after them.", "zero_of_the_shifts": "The blank only adds HfO₂ to HfO₂, which should shift nothing, yet its vacuum step lies 0.26 ± 0.05 V from that of the stack with no layer, for an unknown cause. So the zero of these shifts is unsure by about that much, and those from the blank were mostly more negative than the measured ones.", "threshold_shift_of_all_cells_V": {"mean": -0.387, "standard_error": 0.08, "cells": 128, "mean_from_the_stack_with_no_layer": -0.123}, "r2SCAN": {"vacuum_step_hafnia_less_silica_eV": -1.112, "slab_gap_eV": 3.985, "highest_filled_state_shares": {"O": 0.95, "Si": 0.01, "Hf": 0.02, "Tb": 0.02}, "lowest_empty_state_shares": {"O": 0.57, "Si": 0.33, "Hf": 0.03, "Tb": 0.07}, "threshold_shift_V": -1.273, "largest_force_left_eV_per_angstrom": 1.452, "dopants": {"Tb": {"effective_coordination_number": 5.39, "oxygen_bond_angstrom": 2.278, "share_of_its_oxygens_on_Si": 0.66, "share_of_its_oxygens_on_Hf": 0.38}}, "Si_O_Si_bridges": 39, "oxygens_on_one_Si": 18, "O_O_bonds": 0}, "structure_from_the_learned_potentials": {"cell_angstrom": [10.5, 10.5, 29.0], "elements": "O Si Si Si O O O Si O O O Si Si O Si O Si Si Si O Si O O Si O O O Si Si O O O O O Si O O Si O O Si O O O O Si O O Si O O O O Si O Si O O O Si Si O O Si O O O O O O O O Hf O O Hf O O O O Hf O O Hf Hf O Hf O O O Hf O Hf O O O O O Hf O Hf O O O Hf O O Hf O O Hf Hf O O Hf O O O O Hf Hf O O O O Hf O Hf O O Hf O O O Hf O O O Hf O Hf O O Hf Tb O O Tb O O O Tb O O O Tb Tb O O Tb Tb Tb O O", "tags": "11100011111001000110111001011001110001011000001100101011000001110010000121212211121221122211111221212111221211112122221122111122221211222222112111111111111111111111", "positions_angstrom": [[3.952, 3.114, 12.42], [4.824, 3.864, 11.353], [6.36, 7.379, 9.179], [1.159, 3.825, 5.966], [6.919, 7.622, 5.982], [6.469, 1.469, 6.203], [10.356, 4.015, 9.834], [10.395, 4.027, 11.455], [8.785, 0.397, 14.116], [7.925, 10.106, 11.547], [5.281, 8.359, 9.876], [8.874, 3.632, 6.291], [10.361, 4.846, 8.466], [1.845, 6.254, 14.262], [3.841, 4.795, 5.77], [1.033, 4.197, 7.552], [7.846, 0.888, 6.88], [7.794, 0.296, 10.045], [4.731, 9.875, 9.9], [4.77, 3.497, 5.371], [7.447, 3.782, 12.636], [1.301, 0.003, 10.69], [8.841, 8.435, 13.508], [8.081, 8.376, 6.865], [1.217, 0.791, 8.202], [0.154, 5.535, 11.902], [1.856, 8.238, 7.383], [2.257, 10.109, 11.908], [0.33, 0.069, 9.388], [8.982, 2.022, 6.585], [10.392, 9.069, 8.835], [6.36, 3.28, 11.515], [7.261, 5.39, 12.785], [7.609, 2.976, 14.023], [2.26, 1.358, 7.1], [3.602, 4.779, 7.369], [3.718, 9.927, 8.593], [7.992, 9.784, 13.172], [2.317, 4.683, 5.177], [8.917, 3.477, 11.977], [4.431, 3.137, 16.331], [7.567, 8.204, 8.425], [1.594, 2.268, 5.951], [10.159, 4.002, 5.34], [4.715, 6.122, 5.448], [6.066, 3.047, 6.254], [4.881, 5.457, 11.635], [6.068, 0.303, 10.074], [0.318, 7.854, 7.859], [0.245, 6.421, 8.632], [9.828, 6.213, 14.821], [8.157, 9.908, 6.324], [5.772, 2.151, 16.34], [4.162, 3.597, 8.311], [0.759, 2.853, 12.179], [6.236, 6.304, 11.904], [7.372, 3.883, 5.729], [3.384, 2.216, 7.912], [7.768, 0.681, 8.466], [3.17, 9.232, 7.217], [5.41, 7.195, 6.458], [4.153, 3.759, 9.884], [6.94, 6.521, 10.412], [0.703, 5.38, 15.053], [5.585, 6.609, 7.973], [2.811, 0.039, 6.323], [3.844, 10.092, 11.296], [9.612, 7.793, 6.738], [8.996, 4.578, 7.614], [4.389, 8.449, 6.526], [5.712, 3.369, 7.826], [2.03, 8.615, 12.456], [4.279, 0.023, 23.394], [1.923, 8.805, 20.141], [5.751, 0.024, 22.009], [3.362, 10.478, 19.647], [2.986, 8.78, 23.766], [8.271, 7.022, 21.815], [10.103, 0.002, 18.272], [7.152, 8.835, 19.882], [0.535, 1.88, 18.153], [8.275, 3.523, 21.816], [0.466, 8.816, 16.289], [4.279, 3.523, 23.397], [6.863, 5.276, 22.301], [4.433, 1.748, 19.935], [0.65, 5.225, 18.48], [5.746, 7.024, 22.007], [0.18, 1.773, 23.817], [0.18, 8.774, 23.82], [5.946, 1.796, 18.53], [7.085, 5.345, 20.182], [8.558, 3.543, 19.692], [7.155, 1.776, 20.205], [2.082, 7.105, 18.182], [3.026, 0.024, 21.808], [5.427, 8.772, 23.822], [4.971, 10.48, 18.128], [9.531, 3.523, 23.397], [3.288, 2.191, 15.675], [1.613, 5.278, 22.295], [1.9, 1.696, 20.06], [1.882, 5.278, 20.144], [9.641, 5.303, 19.934], [1.616, 1.775, 22.294], [0.495, 7.027, 22.004], [2.158, 10.395, 17.993], [6.866, 1.773, 22.302], [4.738, 6.986, 17.893], [9.68, 1.861, 19.842], [5.972, 8.67, 18.213], [8.557, 7.03, 19.683], [5.751, 3.524, 22.01], [4.46, 8.701, 19.816], [1.615, 8.776, 22.292], [0.5, 0.025, 22.003], [0.178, 5.275, 23.82], [5.424, 5.275, 23.823], [7.268, 6.807, 18.084], [3.191, 3.417, 19.72], [9.529, 7.024, 23.397], [8.277, 0.017, 21.816], [7.549, 0.63, 17.969], [0.476, 1.498, 16.123], [2.322, 0.52, 13.28], [8.625, 0.102, 19.66], [3.024, 3.526, 21.813], [9.534, 0.021, 23.396], [8.237, 5.276, 23.77], [8.24, 1.776, 23.772], [0.662, 8.773, 18.451], [2.984, 5.28, 23.766], [4.398, 4.687, 15.86], [7.082, 3.604, 18.289], [6.864, 8.774, 22.3], [3.019, 7.033, 21.811], [0.498, 3.526, 22.004], [2.987, 1.777, 23.765], [4.276, 7.026, 23.395], [5.428, 1.773, 23.823], [3.344, 7.037, 19.725], [9.675, 8.73, 19.93], [8.237, 8.773, 23.773], [5.929, 5.268, 18.516], [7.133, 0.566, 15.723], [4.52, 3.401, 18.017], [9.459, 0.69, 10.038], [0.292, 7.311, 12.964], [4.404, 5.236, 19.828], [3.564, 8.689, 15.321], [6.476, 10.008, 13.812], [9.71, 2.355, 13.959], [9.884, 3.616, 18.047], [1.256, 5.447, 16.551], [1.878, 3.504, 18.239], [2.431, 2.777, 13.692], [1.984, 10.388, 15.793], [0.622, 3.859, 14.592], [7.1, 8.975, 16.493], [4.532, 9.017, 13.428], [3.178, 6.64, 16.147], [9.009, 7.822, 16.038], [5.819, 7.603, 12.697], [9.923, 7.04, 18.036]]}, "structure_after_r2SCAN": {"cell_angstrom": [10.5, 10.5, 29.0], "elements": "O Si Si Si O O O Si O O O Si Si O Si O Si Si Si O Si O O Si O O O Si Si O O O O O Si O O Si O O Si O O O O Si O O Si O O O O Si O Si O O O Si Si O O Si O O O O O O O O Hf O O Hf O O O O Hf O O Hf Hf O Hf O O O Hf O Hf O O O O O Hf O Hf O O O Hf O O Hf O O Hf Hf O O Hf O O O O Hf Hf O O O O Hf O Hf O O Hf O O O Hf O O O Hf O Hf O O Hf Tb O O Tb O O O Tb O O O Tb Tb O O Tb Tb Tb O O", "tags": "11100011111001000110111001011001110001011000001100101011000001110010000121212211121221122211111221212111221211112122221122111122221211222222112111111111111111111111", "positions_angstrom": [[4.364, 2.472, 12.196], [5.151, 3.475, 11.279], [6.359, 7.363, 9.207], [1.159, 3.825, 5.966], [6.919, 7.622, 5.982], [6.469, 1.469, 6.203], [10.342, 3.932, 9.741], [10.653, 4.142, 11.312], [9.057, 0.151, 13.541], [7.984, 9.582, 11.166], [5.324, 8.408, 9.927], [8.874, 3.632, 6.291], [10.361, 4.846, 8.466], [1.947, 6.073, 13.796], [3.841, 4.795, 5.77], [1.033, 4.197, 7.552], [7.846, 0.888, 6.88], [7.8, 0.241, 9.992], [4.752, 9.935, 9.878], [4.77, 3.497, 5.371], [7.787, 3.583, 12.565], [1.27, -0.072, 10.641], [8.778, 8.156, 13.277], [8.081, 8.376, 6.865], [1.217, 0.791, 8.202], [0.305, 5.705, 11.549], [1.856, 8.238, 7.383], [2.263, 10.285, 11.874], [0.296, 0.085, 9.368], [8.982, 2.022, 6.585], [10.392, 9.069, 8.835], [6.757, 3.078, 11.371], [7.453, 5.168, 12.768], [7.964, 2.616, 13.85], [2.26, 1.358, 7.1], [3.602, 4.779, 7.369], [3.718, 9.927, 8.593], [8.098, 9.548, 12.82], [2.317, 4.683, 5.177], [9.306, 3.479, 11.982], [4.44, 3.027, 15.838], [7.567, 8.204, 8.425], [1.594, 2.268, 5.951], [10.159, 4.002, 5.34], [4.715, 6.122, 5.448], [6.066, 3.047, 6.254], [5.046, 5.01, 11.854], [6.078, 0.361, 10.09], [0.318, 7.854, 7.859], [0.245, 6.421, 8.632], [9.938, 6.174, 14.442], [8.157, 9.908, 6.324], [5.832, 2.156, 15.818], [4.162, 3.597, 8.311], [1.27, 3.126, 11.84], [6.322, 6.015, 11.963], [7.372, 3.883, 5.729], [3.384, 2.216, 7.912], [7.768, 0.681, 8.466], [3.17, 9.232, 7.217], [5.41, 7.195, 6.458], [4.333, 3.683, 9.886], [6.835, 6.401, 10.42], [0.764, 5.305, 14.659], [5.585, 6.609, 7.973], [2.811, 0.039, 6.323], [3.836, 10.203, 11.242], [9.612, 7.793, 6.738], [8.996, 4.578, 7.614], [4.389, 8.449, 6.526], [5.712, 3.369, 7.826], [2.187, 8.833, 12.593], [4.39, 0.074, 22.86], [2.044, 8.849, 19.622], [5.863, 0.075, 21.475], [3.48, 10.531, 19.118], [3.098, 8.831, 23.232], [8.383, 7.073, 21.28], [10.192, 0.005, 17.782], [7.261, 8.881, 19.322], [0.642, 1.863, 17.692], [8.386, 3.574, 21.282], [0.525, 8.794, 15.802], [4.39, 3.574, 22.862], [6.975, 5.327, 21.766], [4.537, 1.847, 19.353], [0.727, 5.218, 18.008], [5.858, 7.075, 21.472], [0.291, 1.824, 23.283], [0.291, 8.825, 23.285], [6.063, 1.844, 17.975], [7.208, 5.413, 19.666], [8.661, 3.556, 19.169], [7.257, 1.825, 19.669], [2.249, 7.198, 17.64], [3.137, 0.075, 21.274], [5.538, 8.823, 23.288], [5.082, 10.528, 17.645], [9.642, 3.574, 22.863], [3.309, 1.967, 15.348], [1.724, 5.329, 21.761], [2.017, 1.734, 19.552], [2.001, 5.333, 19.612], [9.737, 5.313, 19.458], [1.728, 1.826, 21.759], [0.606, 7.078, 21.47], [2.231, 10.463, 17.51], [6.978, 1.824, 21.768], [4.89, 6.947, 17.31], [9.792, 1.878, 19.34], [6.072, 8.713, 17.642], [8.684, 7.068, 19.173], [5.862, 3.575, 21.475], [4.571, 8.72, 19.253], [1.727, 8.827, 21.758], [0.612, 0.076, 21.469], [0.289, 5.326, 23.285], [5.536, 5.326, 23.288], [7.436, 6.848, 17.523], [3.308, 3.483, 19.188], [9.64, 7.075, 22.862], [8.388, 0.068, 21.282], [7.688, 0.746, 17.428], [0.456, 1.434, 15.674], [2.009, 0.87, 13.082], [8.711, 0.12, 19.13], [3.135, 3.577, 21.278], [9.645, 0.072, 22.861], [8.349, 5.327, 23.236], [8.351, 1.827, 23.237], [0.771, 8.79, 17.944], [3.095, 5.331, 23.232], [4.136, 4.356, 14.904], [7.192, 3.663, 17.758], [6.976, 8.825, 21.765], [3.131, 7.084, 21.276], [0.61, 3.577, 21.47], [3.099, 1.828, 23.231], [4.387, 7.076, 22.86], [5.539, 1.824, 23.288], [3.463, 7.079, 19.2], [9.784, 8.756, 19.434], [8.349, 8.824, 23.238], [6.074, 5.318, 18.027], [7.424, 0.776, 15.156], [4.632, 3.595, 17.415], [9.45, 0.729, 10.056], [0.393, 7.405, 12.735], [4.532, 5.282, 19.331], [3.673, 8.682, 14.973], [6.624, 9.989, 13.408], [10.303, 1.961, 13.52], [9.988, 3.629, 17.558], [1.364, 5.488, 16.128], [1.982, 3.51, 17.73], [2.836, 3.235, 13.455], [2.087, 10.384, 15.288], [0.699, 3.764, 14.32], [7.188, 9.081, 16.006], [4.704, 8.944, 13.126], [3.274, 6.616, 15.648], [8.993, 7.764, 15.649], [5.839, 7.272, 12.79], [10.078, 7.03, 17.598]]}, "notes_on_the_results": {"known_limit": "Where our DFT code holds a lanthanide's 4f shell in the core, it uses pslibrary's PAW files with an added f projector. That projector was set by agreement with VASP, so a repeat in VASP isn't wholly independent. "}, "run_times": ["melt and quench of 2 cells with the learned potential PET-MAD, 64 runs (164 atoms): 2,140 to 5,360 s each on 4 vCPUs (AMD EPYC, Intel Xeon).", "r²SCAN relaxation in our DFT code, 128 runs (164 atoms): 125 to 1,209 s each on 16 vCPUs (AMD EPYC, Intel Xeon).", "HSE06 single point in our DFT code, 4 runs (164 atoms): 485 to 1,834 s each on 16 vCPUs (AMD EPYC, Intel Xeon)."]}